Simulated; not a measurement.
{"formula": "Na2HgPb", "space_group": "F-43m", "property": "Bader charges", "method": {"name": "r²SCAN, with Bader's analysis of the density", "program": "our DFT code", "known_error": "In our tests on over 100 crystals, our DFT code's and VASP's mean charges of an element differed by 0.01 e in the median, and by about 0.3 e at most, in perchlorates, where our DFT code's match a calculation with all the electrons."}, "notes": ["A Bader charge is not an oxidation state: in a salt it's usually smaller, and in an alloy it also counts how the atoms share the space.", "Our own script averages the atoms' charges, and gives any maximum of the density on a bond between two like atoms of a non-metal or metalloid to those atoms.", "Electrons between the atoms, as in an electride, count as an atom's unless the density has a maximum there.", "The values leave out spin–orbit coupling."], "values": {"mean_charges_e": {"Na": 0.79, "Hg": -0.85, "Pb": -0.73}, "mean_basin_volumes_Å3": {"Na": 10.4, "Hg": 37.5, "Pb": 41.5}}, "structure": {"cell": {"a": 7.365}, "sites": [["Na", "4a", 0, 0, 0], ["Na", "4c", 0.25, 0.25, 0.25], ["Hg", "4b", 0.5, 0.5, 0.5], ["Pb", "4d", 0.75, 0.75, 0.75]], "relaxed_in": "r²SCAN", "starting_structure": "a calculated one from the Materials Cloud three-dimensional crystals database, as copied in the data set Massive Atomic Diversity"}, "ground_state": {"method": "r²SCAN", "program": "our DFT code", "energy_above_hull_meV_per_atom": 18, "magnetic_order": "none"}, "notes_on_the_results": {"notes": ["The remaining notes are on the crystal's structure and ground state.", "Spin–orbit coupling takes the ground state's density of states at the Fermi level from 0.14 to 0.11 per eV per atom."]}, "run_times": {"this_property": ["Our DFT code, r²SCAN single point with Bader charges (4 atoms, 13×13×13 k-mesh): 12 s on 4 vCPUs (AMD EPYC)."]}}